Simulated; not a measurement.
{"title": "F• breaking the last Si–Si back bond of (*Si)SiF₃, on Si(110), with one H on each top Si atom (after 2 HF)", "sort": "a radical's attack on the last back bond", "process": "chemical etching, by neutral molecules or atoms in a vacuum, with no ions, light or solvent", "equation": "(*Si)SiF₃ + F(g) → *Si• + SiF₄(g)", "notation": "A star marks an atom that is bound to the rest of the solid, a dot a dangling bond, and (g) one molecule or atom in the gas.", "surface": "Si(110), with one H on each top Si atom. On the reacting Si atom, F took the place of H. The surface had already been through (*Si)(*SiH)₂SiF + HF(g) → (*Si)(*SiH)SiF₂ + *SiH₂. Then came (*Si)(*SiH)SiF₂ + HF(g) → (*Si)SiF₃ + *SiH₂. Each earlier step gave the lowest such product that a search found, whatever its barrier.", "molecules": ["F, fluorine atom"], "series": [{"series": "A radical breaks one of a surface atom's bonds (the etchant: F; the atom's end groups: F₃; the atom's bonds to the solid: 1; the atom that the radical attacks: the reacting one; the earlier steps: 2 × HF; the kind of bond: one to the solid)", "what_changes": "the surface and its site", "here": "Si(110), with one H on each top Si atom; site 1; (*Si)SiF₃; bond to *Si (a back bond)"}, {"series": "A radical breaks one of a surface atom's bonds (the etchant: F; the surface: Si(110), with one H on each top Si atom; the site: 1; the atom's end groups at first: F; the atom that the radical attacks: the reacting one; the kind of bond: one to the solid; the earlier steps' gas: HF)", "what_changes": "the number of earlier steps on that atom, and where an atom has unlike bonds the one that breaks", "here": "2, (*Si)SiF₃, bond to *Si (a back bond)"}, {"series": "A radical breaks one of a surface atom's bonds (the etchant: X; the surface: Si(110), with one H on each top Si atom; the site: 1; the bond: to *Si (a back bond); the atom's end groups: X₃; the atom's bonds to the solid: 1; the atom that the radical attacks: the reacting one; the earlier steps: 2 × HX)", "what_changes": "the halogen X", "here": "F"}], "method": {"slab": "The slab was cut from the bulk crystal, with 5 atomic layers and an H-capped back. The lowest layer and its H are held. For this record DFT relaxed all but the 24 held atoms of the slab's 88 (Si₆₀H₂₅F₃), in a periodic cell of 11.53 by 10.87 Å at 90° (1.25 nm²) that is 25 Å high.", "dft": "Plane-wave PAW DFT in our DFT code, with a cutoff of 570 eV (around which the plane waves fade out), a 2×2 mesh of k-points shifted from Γ by 0.5 and 0.5 of a step, Gaussian smearing of 0.01 eV and a dipole correction. Each gas is one molecule in a box, at the same cutoff. Structures were converged on r²SCAN+rVV10's own forces, to 0.03 eV/Å unless a doubt says otherwise, by our optimiser, in which a learned potential only chooses the next point. Each energy is then a single point with a search for lower electronic states, magnetic ones included. The values in HSE06-D3(BJ), rev-vdW-DF2 and RPBE are such single points on r²SCAN+rVV10's structures, and not those methods' own minima or saddles. RPBE has no dispersion term, so can put a state that dispersion binds, as it does a large adsorbed molecule, far too high. VASP 6.6.1 repeated r²SCAN+rVV10's single points, with its own PAW datasets and a cutoff of 600 eV.", "search": "Paths were searched with the potential PET-MAD (PET-MAD-S 1.6, learned from r²SCAN without spin), with D3(BJ) added. From 1 choice of reacting atoms it relaxed 95 poses with the bonds half made, tried to climb from 2 of them to saddles, and drove the bonds from 10 other starts, and found 10 paths, repeats included. One of the lowest paths was then tried in DFT. A lower path, or another reaction altogether, may exist. Any barrier between the gas and the path's start wasn't searched for in DFT. Beside those counts, a second search from 21 new starts, with another learned potential, offered DFT no further path. Paths that begin after some other reaction were refused. That was so for 1 of the first search's tries, so another reaction may come first. The lowest product was also sought by a second search, from new starts.", "zero_point_terms": "They are harmonic, from the vibrations of 9 atoms at and around the reacting bonds, with all the others held.", "warnings": "The optimiser's points go through the program's interface for dynamics, which can warn of a trajectory's energy whenever the search jumps to an unrelated structure. A real change of electronic state at a given structure shows against its single point, and is then listed as a doubt."}, "known_errors": ["For five abstractions of H from silanes and germane by H or Br atoms in the gas, whose measured activation energies are 0.03 to 0.22 eV, r²SCAN+rVV10 and HSE06-D3(BJ) gave no barrier, and CCSD(T) on r²SCAN+rVV10's paths was 67% too low, so all missed our mark. The highest step of one atom's removal didn't predict the measured activation energies of eight whole etches of Si and SiO₂, and missed our mark. Three of those, all by halogens or their atoms, had a stage for which no path to a stable product was found, and the other five were off by 0.8 eV on average (about 80%).", "In a random 44 steps with a whole barrier, a harder search from another seed moved that by a mean 0.04 eV (3%), and lowered no highest saddle by over 0.05 eV, but in two it found only a barrier 0.3 or 0.5 eV (5 or 48%) higher. Of eight with a partial or stray path, it lowered one by 1.05 eV (75% of those barriers' mean). Of 11 with no barrier, it gave a saddle in one. ", "Energies are electronic ones, extrapolated to no smearing, with no zero-point, thermal or entropy terms and no spin–orbit coupling. They hold for this slab and coverage, and the slab's size wasn't varied for this case.", "A surface that earlier steps prepared may not be in its lowest form. ", "The earlier steps leave the group in a pit, where its neighbours' new atoms can press on it, and its leaving relieves that strain. "], "doubts": ["Semilocal DFT spreads an unpaired electron too widely, which usually lowers a radical's barriers, and can remove them."], "reacting_bonds": {"mechanism_searched": "The radical binds to the reacting Si atom, and the bond parts. An attack on the bond's other atom is another step.", "site_and_mechanism": "directly", "bonds_to_form": ["Si49–F89"], "bonds_to_break": ["Si49–Si46"]}, "outcome": "No barrier was found along this path. DFT followed it downhill to the reacted state. It starts 0.45 eV below the reactants apart, with the gas's nearest atom 3.1 Å from one of the surface's. The step's largest rise is from the path's end to the products apart.", "values": [{"quantity": "barrier from the path's start to its end", "definition": "No saddle was found, in r²SCAN+rVV10. The other methods didn't test that.", "eV": {"r²SCAN+rVV10": 0.0}}, {"quantity": "largest rise", "definition": "Each method's own largest rise from one state to a later one, between the reactants and the products, among the states that it calculated. In r²SCAN+rVV10 it's from the path's end to the products apart.", "eV": {"r²SCAN+rVV10": 0.24, "HSE06-D3(BJ)": 0.27, "rev-vdW-DF2": 0.2, "RPBE": 0.0, "r²SCAN+rVV10 in VASP": 0.25}, "agreement": "The slab's 3 methods with dispersion span 0.07 eV, or 29% of r²SCAN+rVV10's value.", "zero_point_term_to_add_eV": {"r²SCAN+rVV10": -0.01}}, {"quantity": "reaction energy", "definition": "The energy of the products apart less that of the reactants apart. It's negative where the step releases energy. The surface after was relaxed from this path's end, and may not be in its lowest form.", "eV": {"r²SCAN+rVV10": -5.24, "HSE06-D3(BJ)": -5.03, "rev-vdW-DF2": -5.39, "RPBE": -6.06, "r²SCAN+rVV10 in VASP": -5.19}, "agreement": "The slab's 3 methods with dispersion agree on the sign, and span 0.36 eV, or 7% of r²SCAN+rVV10's value. RPBE, without dispersion, has the same sign as r²SCAN+rVV10.", "zero_point_term_to_add_eV": {"r²SCAN+rVV10": 0.05}}, {"quantity": "reaction energy before anything leaves", "definition": "The energy of the path's end less that of the reactants apart.", "eV": {"r²SCAN+rVV10": -5.48, "HSE06-D3(BJ)": -5.3, "rev-vdW-DF2": -5.59, "RPBE": -5.88, "r²SCAN+rVV10 in VASP": -5.44}, "agreement": "The slab's 3 methods with dispersion agree on the sign, and span 0.29 eV, or 5% of r²SCAN+rVV10's value. RPBE, without dispersion, has the same sign as r²SCAN+rVV10.", "zero_point_term_to_add_eV": {"r²SCAN+rVV10": 0.07}}, {"quantity": "desorption energy of what leaves", "definition": "The energy of the products apart less that of the path's end. It includes the surface's relaxation afterwards, and no barrier to it was searched for.", "eV": {"r²SCAN+rVV10": 0.24, "HSE06-D3(BJ)": 0.27, "rev-vdW-DF2": 0.2, "RPBE": -0.18, "r²SCAN+rVV10 in VASP": 0.25}, "agreement": "The slab's 3 methods with dispersion agree on the sign, and span 0.07 eV, or 29% of r²SCAN+rVV10's value. RPBE, without dispersion, has the opposite sign to r²SCAN+rVV10.", "zero_point_term_to_add_eV": {"r²SCAN+rVV10": -0.01}}], "notes": ["A separate search over sites and conformers found no product of this equation alone that lies more than 0.05 eV below this path's."], "states": {"about": "All of these are r²SCAN+rVV10's, unless a key names another method. An atom's number is its place in the cell, and a bonded neighbour is any atom within about 1.3 times the sum of the covalent radii, which at a saddle can be a mere contact. Energies count from the surface before the step, with any arriving gas far away. Bader's charges are left out where their basins were doubtful, and on a slab with covalent bonds between like atoms, where their signs can mislead. Löwdin's are on another scale, and are too positive by the electrons that their orbitals miss, as their mean shows. Atoms' moments are Hirshfeld's. A slab's gap and edges are those of the whole thin slab at its k-points, surface states and underside included, so they aren't the material's own. Those points omit Γ, so they can overstate even the slab's gap, and serve only to compare states. Where a molecule has no bound empty level, its LUMO is a state of its box. The dipole is the whole cell's, and is positive where its positive end is on top.", "in_order": [{"state": "the surface before the step", "is": "a minimum", "lengths_Å": {"Si49–Si46": 2.41}, "bonded_neighbours_Å": {"Si46": "Si37 2.36, Si39 2.36, Si49 2.41, Si28 2.45", "Si49": "F85 1.58, F87 1.59, F84 1.59, Si46 2.41"}, "loewdin_charges_e": {"Si46": -0.04, "Si49": 1.62, "mean of all atoms": 0.04}, "gap_eV": {"r²SCAN+rVV10": 2.06, "HSE06-D3(BJ)": 2.49}, "band_edges_from_the_vacuum_eV": {"r²SCAN+rVV10": {"highest_filled": -5.53, "lowest_empty": -3.47}, "HSE06-D3(BJ)": {"highest_filled": -5.78, "lowest_empty": -3.29}}, "dipole_e_Å": -0.17}, {"state": "the arriving gas", "is": "an atom of F", "bonded_neighbours_Å": {"F89": "none"}, "loewdin_charges_e": {"F89": 0.0, "mean of all atoms": 0.0}, "moments_muB": {"molecule": 1.0, "F89": 1.0}}, {"state": "the path's start", "is": "no minimum, but the point from which DFT's free relaxation began, as the potential's search placed it", "energy_eV": -0.45, "lengths_Å": {"Si49–F89": 3.44, "Si49–Si46": 2.42}}, {"state": "the path's end", "is": "a minimum", "energy_eV": -5.48, "lengths_Å": {"Si49–F89": 1.56, "Si49–Si46": 5.09}, "bonded_neighbours_Å": {"Si46": "Si37 2.33, Si28 2.33, Si39 2.33", "Si49": "F89 1.56, F85 1.56, F84 1.56, F87 1.56", "F89": "Si49 1.56"}, "loewdin_charges_e": {"Si46": 0.03, "Si49": 2.16, "F89": -0.46, "mean of all atoms": 0.04}, "moments_muB": {"cell": 1.0, "Si46": 0.5}, "gap_eV": {"r²SCAN+rVV10": 1.07, "HSE06-D3(BJ)": 1.4}, "dipole_e_Å": -0.01}, {"state": "the surface after the step", "is": "a minimum", "bonded_neighbours_Å": {"Si46": "Si37 2.33, Si28 2.33, Si39 2.33"}, "loewdin_charges_e": {"Si46": 0.02, "mean of all atoms": 0.04}, "moments_muB": {"cell": 1.0, "Si46": 0.51}, "gap_eV": {"r²SCAN+rVV10": 1.11, "HSE06-D3(BJ)": 1.43}, "band_edges_from_the_vacuum_eV": {"r²SCAN+rVV10": {"highest_filled": -4.91, "lowest_empty": -3.8}, "HSE06-D3(BJ)": {"highest_filled": -5.09, "lowest_empty": -3.66}}, "dipole_e_Å": 0.0}, {"state": "the leaving gas", "is": "a molecule of SiF₄", "lengths_Å": {"Si49–F89": 1.56}, "bonded_neighbours_Å": {"Si49": "F87 1.56, F89 1.56, F85 1.56, F84 1.56", "F89": "Si49 1.56"}, "loewdin_charges_e": {"Si49": 2.19, "F89": -0.47, "mean of all atoms": 0.06}, "homo_lumo_gap_eV": {"r²SCAN+rVV10": 10.51, "HSE06-D3(BJ)": 11.53}}]}, "structures": {"about": "Positions in Å of the reacting groups and the atoms that hold them, with the vacuum along +z. The minima and saddles are r²SCAN+rVV10's. The slab is periodic in its plane, so two bonded atoms may be printed a cell apart.", "the path's start": "Si28 5.77 4.05 11.24; Si37 3.80 1.27 13.03; Si39 7.71 1.28 13.04; Si46 5.75 2.60 13.21; Si49 5.63 2.84 15.62; F84 5.93 1.39 16.17; F85 4.18 3.11 16.18; F87 6.64 3.74 16.44; F89 5.39 2.64 19.05", "the path's end": "Si28 5.77 4.08 11.05; Si37 3.83 1.35 12.97; Si39 7.69 1.36 12.98; Si46 5.75 2.66 12.90; Si49 5.48 2.54 17.98; F84 5.56 1.01 18.27; F85 4.00 3.02 17.99; F87 6.11 2.84 16.58; F89 6.28 3.32 19.07"}, "run_times": ["r²SCAN+rVV10 relaxation in our DFT code, with the learned potential PET-MAD choosing the steps, 13 runs (84 to 89 atoms): 28 to 2,375 s each on 16 vCPUs (AMD EPYC, Intel Xeon).", "r²SCAN+rVV10 single point in our DFT code, with a search for lower electronic states, 15 runs (84 to 89 atoms): 42 to 1,382 s each on 16 vCPUs (AMD EPYC, Intel Xeon, Intel Xeon 6975P-C).", "search for the lowest product with the learned potential PET-MAD and D3(BJ), 3 runs (86 to 89 atoms): 127 to 282 s each on 16 vCPUs (AMD EPYC, Intel Xeon).", "r²SCAN+rVV10 relaxation of a molecule in our DFT code, with the learned potential PET-MAD choosing the steps, 4 runs (1 to 5 atoms): 11 to 53 s each on 8 vCPUs (AMD EPYC, Intel Xeon).", "r²SCAN+rVV10 single point of a molecule in our DFT code, with a search for lower electronic states, 4 runs (1 to 5 atoms): 17 to 63 s each on 8 vCPUs (AMD EPYC, Intel Xeon).", "relaxations with the learned potential PET-MAD and D3(BJ) (88 atoms): 190 s on 8 vCPUs (Intel Xeon).", "search for the step's paths with the learned potential PET-MAD and D3(BJ) (89 atoms): 1,057 s on 16 vCPUs (AMD EPYC).", "starts for a second search with the learned potential PET-MAD and D3(BJ) (89 atoms): 229 s on 8 vCPUs (Intel Xeon).", "searches for saddles and their ends with a learned potential, and not DFT (89 atoms): 64 s on one shared H100.", "r²SCAN+rVV10 search for saddles and their ends in our DFT code, with the learned potential PET-MAD choosing the steps (89 atoms): 3,054 s on 16 vCPUs (Intel Xeon).", "first guesses at the step's saddles with the learned potential PET-MAD and D3(BJ) (89 atoms): 287 s on 16 vCPUs (AMD EPYC).", "relaxations with a learned potential, and not DFT (84 atoms): 9 s on one shared H100.", "checks of the proposed structures with the learned potential PET-MAD and D3(BJ) (89 atoms): 41 s on 8 vCPUs (AMD EPYC).", "rev-vdW-DF2 single point of a molecule in our DFT code, with a search for lower electronic states, 2 runs (1 to 5 atoms): 17 s each on 8 vCPUs (AMD EPYC).", "RPBE single point of a molecule in our DFT code, with a search for lower electronic states, 2 runs (1 to 5 atoms): 8 to 10 s each on 8 vCPUs (AMD EPYC).", "HSE06-D3(BJ) single point of a molecule in our DFT code, with a search for lower electronic states, 2 runs (1 to 5 atoms): 10 to 16 s each on 8 vCPUs (AMD EPYC).", "rev-vdW-DF2 single point in our DFT code, with a search for lower electronic states (88 atoms): 83 s on 16 vCPUs (AMD EPYC 9755).", "RPBE single point in our DFT code, with a search for lower electronic states (88 atoms): 51 s on 16 vCPUs (AMD EPYC).", "HSE06-D3(BJ) single point in our DFT code, with a search for lower electronic states (88 atoms): 16 s on one H100.", "rev-vdW-DF2 single points on 2 structures in our DFT code, with a search for lower electronic states (89 atoms): 155 s on 16 vCPUs (Intel Xeon).", "RPBE single points on 2 structures in our DFT code, with a search for lower electronic states (89 atoms): 185 s on 16 vCPUs (AMD EPYC 9755).", "HSE06-D3(BJ) single points on 2 structures in our DFT code, with a search for lower electronic states (89 atoms): 60 s on one H100.", "r²SCAN+rVV10 force constants by finite differences in our DFT code, 3 runs (84 to 89 atoms): 726 to 970 s each on 16 vCPUs (AMD EPYC, AMD EPYC 9755, Intel Xeon).", "r²SCAN+rVV10 force constants by finite differences in our DFT code, 2 runs (1 to 5 atoms): 24 to 86 s each on 8 vCPUs (AMD EPYC)."]}